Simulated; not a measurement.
{"material": "anatase TiO₂, as a (100) film at −2% biaxial strain", "wanted": "its permittivity, soft modes and gap, as a capacitor's dielectric", "series": ["anatase TiO₂, as a (hkl) film at −2% biaxial strain: the film's plane changes", "anatase TiO₂, as a (100) film under biaxial strain: the strain changes"], "method": "Plane-wave PAW DFT in VASP 6.6.1 (a patched build, r10), at 0 K and without spin, in a neutral periodic cell, Ti₈O₁₆. It has a cutoff of 600 eV, mostly the GW potentials, a correction for Pulay stress, and 8 k-points, moved a quarter of a step off Γ. The learned potential PET-MAD searched for distortions from 33 shaken starts, and PBEsol relaxed its lowest minimum. Each functional relaxed the atoms and the lattice itself, and went on downhill wherever a vibration at Γ was unstable, alone or with a strain, whose stiffness was taken from the learned potential. So only distortions with this cell's period were tried. The film is a bulk cell with no surfaces, which can stretch and shear out of its plane. Its strain is counted from the stress-free cell's lattice in the same functional, made tetragonal at its own volume, and is positive in tension. Force constants are by central differences: along all 69 directions in PBEsol, and along the soft and polar ones (14 in r²SCAN+rVV10 and 14 in the LDA) in the others, with PBEsol's between the rest. Optical permittivities and Born charges are by perturbation theory, which VASP doesn't have for meta-GGAs. So each permittivity that is labelled r²SCAN+rVV10 has that functional's structure and forces, but PBEsol's optical part and Born charges on that structure. For fields of 1 MV/cm, the atoms are relaxed at fixed strain under the field's forces on their zero-field Born charges, with the symmetry that the field leaves. Gaps are on a finer mesh through Γ. A hybrid's is for the r²SCAN+rVV10 structure, as PBEsol's gap there plus the hybrid's change from it on a coarse mesh. The dielectric-dependent hybrid is PBE0 with its share of exact exchange set to 1 over PBEsol's mean optical permittivity there.", "definitions": "Permittivities are relative and at fixed strain, for one domain with classical ions at 0 K, and have no part from moving walls, hopping defects or carriers. a, b and c are the conventional axes of the ideal anatase structure, as this cell deforms them. Where it shears them, values along a, b and c are along the three perpendicular directions that lie nearest to them. A mean is a third of the trace. A numerical range is for every force constant being 0.1 eV/Å² stiffer or softer, and a permittivity is given as over a value where a direction that carries a dipole is too flat to resolve. The permittivity between two fields is the change in electric displacement over the change in field, each applied to the relaxed cell. An axis's soft mode is the lowest transverse vibration that gives at least a tenth of the ions' permittivity along it, or else the one that gives most. Where several give about a tenth, a slight change in the forces can change which that is. Even with no strain, a film's plane can split equal vibrations, and so their share. A negative frequency is an imaginary one. A polar distortion is one that allows a polarisation which the ions on their ideal sites wouldn't, and may be only a dopant's off-centring. Shifts are from the nearest ideal sites, less the anions' mean shift. Their polarisation has no part from the electrons, and includes that of the atoms that move around a dopant or vacancy, which isn't ferroelectricity. Space groups hold within 0.012 Å, and coordinations are Hoppe's effective ones. A cell's framework is the bonds of the cations on Ti's sites, up to 1.3 times each one's mean length. The cell counts as its phase while it keeps most of the ideal framework's bonds, gains few others, and keeps roughly its shape, so it may be tilted, distorted, or rebuilt around a dopant.", "known_errors": ["Against measurements, where the first method is judged by marks that were set beforehand. In these checks alone, a cell with any polar distortion counts as having a 1/ε of 0, since none of the measured crystals is ferroelectric.", "1/ε of rutile, anatase, SnO₂ and GeO₂ at room temperature, in r²SCAN+rVV10, PBEsol and the LDA: 7 values are off by a mean 27%, 31% and 21%, or with signs −23%, −31% and −19% (mark 20%). That misses.", "1/ε of rutile, titanates and BaZrO₃ under 50 K, in r²SCAN+rVV10, PBEsol and the LDA: 6 values are off by a mean 32%, 49% and 31%, or with signs −27%, −49% and −2.7% (mark 20%). That misses.", "1/ε between undoped oxides or their axes, in r²SCAN+rVV10, PBEsol and the LDA: 20 changes are off by 23%, 24% and 26% of their mean size (mark 50%); the sign is right in 20, 20 and 20 of 20 (mark 80%). That passes. Scored again afterwards, with each polar cell's own permittivity: 20 changes are off by 24%, 26% and 26% of their mean size; the sign is right in 20, 19 and 20 of 20.", "Anatase's soft mode under strain, with no measurement on strained rutile, in r²SCAN+rVV10, PBEsol and the LDA: 3 changes are off by 113%, 121% and 62% of their mean size (mark 50%); the sign is right in 3, 3 and 3 of 3 (mark 100%). That misses.", "SrTiO₃'s permittivity between ±1 MV/cm at room temperature, from a fit that is probably extrapolated, and which of two directions in rutile a field lowers more, in r²SCAN+rVV10, PBEsol and the LDA: 1 value is off by 39%, 54% and 17%, or with signs 39%, 54% and 17% (mark 30%); the sign is right in 1, 1 and 1 of 1 (mark 100%). That misses.", "Undoped oxides' soft modes at room temperature, in r²SCAN+rVV10, PBEsol and the LDA: 11 values are off by a mean 17%, 27% and 15%, or with signs −14%, −27% and −9% (mark 15%). That misses.", "Lattice constants from rutile to RuO₂, IrO₂ and SnO₂, in r²SCAN+rVV10, PBEsol and the LDA: 6 changes are off by 10%, 17% and 16% of their mean size (mark 20%); the sign is right in 6, 6 and 6 of 6 (mark 100%). That passes.", "Undoped oxides' lattice constants at room temperature, in r²SCAN+rVV10, PBEsol and the LDA: 12 values are off by a mean 0.2%, 0.3% and 1.2%, or with signs −0.2%, −0.3% and −1.2% (mark 0.5%). That passes.", "Undoped oxides' optical permittivity, which for the first method is PBEsol's on its structure, in r²SCAN+rVV10, PBEsol and the LDA: 7 values are off by a mean 15%, 16% and 15%, or with signs 15%, 16% and 15% (mark 10%). That misses.", "Undoped oxides' gaps, mostly optical ones, in HSE06, the dielectric-dependent hybrid, r²SCAN+rVV10, PBEsol and the LDA: 18 values are off by a mean 8%, 6%, 29%, 42% and 40%, or with signs −2.6%, 3.0%, −29%, −42% and −40% (mark 10%); 11 changes are off by 38%, 20%, 38%, 48% and 43% of their mean size (mark 50%); the sign is right in 10, 11, 10, 9 and 10 of 11 (mark 80%). That passes.", "A ferroelectric cell's permittivity is that of one frozen domain. So a dopant or strain that makes it more polar can lower it here, and yet raise it at room temperature, by bringing the Curie point nearer. No such permittivity has a check against measurements.", "A finer k-mesh moved a soft mode's force constant by up to 0.1 eV/Å² in rutile, anatase and SrTiO₃, which is about 3% of a permittivity of 100, and 30% of one of 1,000. Equivalent axes can differ by as much. Four cases were repeated whole on finer meshes, which moved their gaps by under 1%.", "In the first 63 repeats in Quantum ESPRESSO, with other potentials, PBEsol's 1/ε differed by a median 3%. Soft crystals differed more: KTaO₃'s permittivity was about 330 here and 2,500 there, and BaO's 109 and 75.", "The learned potential slightly favours polar forms. Of the first 135 cells that were searched again from another seed, two ended lower, by 1 and 4 meV per formula unit. "], "static_permittivity_normal_to_the_film": {"r²SCAN+rVV10": 75.3, "PBEsol": 87.9, "LDA": 72.1}, "static_permittivity_along_a_b_c": {"r²SCAN+rVV10": [75.3, 41.5, 24.8], "PBEsol": [87.9, 44.0, 26.2], "LDA": [72.1, 39.2, 24.6]}, "mean_static_permittivity": {"r²SCAN+rVV10": 47.2, "PBEsol": 52.7, "LDA": 45.3}, "optical_permittivity_along_a_b_c": {"PBEsol on the r²SCAN+rVV10 structure": [6.66, 7.06, 6.2], "PBEsol": [6.64, 7.06, 6.2], "LDA": [6.7, 7.09, 6.21]}, "normal to the film": {"static_permittivity's_numerical_range": {"r²SCAN+rVV10": [73.8, 76.9], "PBEsol": [85.8, 90.2], "LDA": [70.7, 73.7]}, "permittivity_between_fields_of_±1_MV_per_cm": {"r²SCAN+rVV10": 74.0, "PBEsol": 85.1, "LDA": 71.1}, "polarisation_gained_in_each_field_uC_per_cm2": {"r²SCAN+rVV10": [6.46, 6.46], "PBEsol": [7.45, 7.45], "LDA": [6.2, 6.2]}, "energy_stored_in_each_field_J_per_cm3": {"r²SCAN+rVV10": [3.19, 3.19], "PBEsol": [3.65, 3.65], "LDA": [3.07, 3.07]}}, "soft_mode_along_a_b_c_per_cm": {"r²SCAN+rVV10": [196, 282, 363], "PBEsol": [178, 269, 350], "LDA": [192, 277, 370]}, "its_share_of_the_ions'_permittivity": {"r²SCAN+rVV10": [0.88, 0.67, 0.99], "PBEsol": [0.89, 0.66, 0.99], "LDA": [0.85, 0.61, 0.99]}, "the_cell's_lowest_and_highest_optical_vibration_per_cm": {"PBEsol": [45, 833]}, "gap_eV": {"r²SCAN+rVV10": 2.51, "PBEsol": 2.1, "LDA": 2.06, "HSE06": 3.67, "dielectric-dependent hybrid": 3.48}, "dielectric-dependent_hybrid's_share_of_exact_exchange": 0.151, "space_group": {"r²SCAN+rVV10": "Imma", "PBEsol": "Imma", "LDA": "Imma"}, "a_b_c_A": {"r²SCAN+rVV10": [3.836, 3.699, 9.337], "PBEsol": [3.833, 3.694, 9.362], "LDA": [3.803, 3.667, 9.272]}, "angles_deg": {"r²SCAN+rVV10": [90.0, 90.0, 90.0], "PBEsol": [90.0, 90.0, 90.0], "LDA": [90.0, 90.0, 90.0]}, "volume_per_formula_unit_A3": {"r²SCAN+rVV10": 33.13, "PBEsol": 33.14, "LDA": 32.33}, "mean_polar_shift_of_Ti_along_a_b_c_A": {"r²SCAN+rVV10": [0.0, 0.0, 0.0], "PBEsol": [0.0, 0.0, 0.0], "LDA": [0.0, 0.0, 0.0]}, "as_a_film": {"normal_along_a_b_c": [1.0, 0.0, 0.0], "mean_stress_in_the_plane_GPa": {"r²SCAN+rVV10": -7.3, "PBEsol": -6.8, "LDA": -7.4}, "energy_over_the_stress-free_cell_meV_per_formula_unit": {"r²SCAN+rVV10": 28.7, "PBEsol": 27.2, "LDA": 28.5}}, "what_explains_them_in_r²SCAN+rVV10": {"by_element": {"Ti": {"mean_bond_A": 1.931, "shortest_bond_A": 1.893, "coordination": 5.9, "largest_shift_A": 0.03, "mean_PBEsol_born_charge_along_a_b_c_e": [6.32, 6.82, 5.68]}, "O": {"largest_shift_A": 0.02, "mean_PBEsol_born_charge_along_a_b_c_e": [-3.16, -3.41, -2.84]}}, "framework's_bonds": {"ideal": 48, "lost": 0, "new": 0}, "valence_edge": {"over_the_mean_potential_at_the_oxygen_cores_eV": 122.33, "elements'_shares": {"O": 0.97}}, "conduction_edge": {"over_the_mean_potential_at_the_oxygen_cores_eV": 124.85, "elements'_shares": {"Ti": 0.98}}}, "changes": {"from": "anatase TiO₂, as a (100) film at 0% biaxial strain", "1000 over the static permittivity normal to the film": {"r²SCAN+rVV10": -4.1, "PBEsol": -4.5, "LDA": -4.9, "methods_agree_on_the_sign": "yes"}, "1000 over the mean static permittivity": {"r²SCAN+rVV10": 0.2, "PBEsol": -0.3, "LDA": -0.3, "methods_agree_on_the_sign": "too close to tell"}, "the permittivity between fields of ±1 MV/cm normal to the film": {"r²SCAN+rVV10": 16.6, "PBEsol": 22.3, "LDA": 18.1, "methods_agree_on_the_sign": "yes"}, "the gap, in eV": {"r²SCAN+rVV10": -0.04, "PBEsol": -0.04, "LDA": -0.05, "HSE06": -0.02, "dielectric-dependent hybrid": -0.02, "methods_agree_on_the_sign": "too close to tell"}}, "r²SCAN+rVV10_structure": {"cell_A": [[3.836, 3.699, 0.0], [3.836, -3.699, 0.0], [0.0, 0.0, -9.337]], "fractional_positions": {"Ti": "0.0000 0.5000 0.5036; 0.5000 0.0000 0.5036; 0.2500 0.2500 0.2464; 0.0000 0.0000 0.0036; 0.2500 0.7500 0.7464; 0.7500 0.2500 0.7464; 0.7500 0.7500 0.2464; 0.5000 0.5000 0.0036", "O": "0.0000 0.5000 0.2895; 0.0000 0.5000 0.7106; 0.0000 0.0000 0.7895; 0.5000 0.0000 0.2895; 0.2500 0.2500 0.0394; 0.2500 0.2500 0.4605; 0.5000 0.0000 0.7106; 0.0000 0.0000 0.2106; 0.2500 0.7500 0.5394; 0.2500 0.7500 0.9605; 0.5000 0.5000 0.7895; 0.7500 0.2500 0.5394; 0.7500 0.7500 0.0394; 0.7500 0.7500 0.4605; 0.7500 0.2500 0.9605; 0.5000 0.5000 0.2106"}}, "run_times": ["a search with the learned potential PET-MAD, 2 runs (24 atoms): 50 to 60 s each on 16 vCPUs (AMD EPYC, Intel Xeon).", "PBEsol relaxation in VASP, 4 runs (24 atoms): 97 to 194 s each on 16 vCPUs (AMD EPYC, Intel Xeon).", "PBEsol forces on displaced atoms in VASP, 2 runs (24 atoms): 430 to 558 s each on 16 vCPUs (AMD EPYC).", "r²SCAN+rVV10 relaxation in VASP, 2 runs (24 atoms): 640 to 852 s each on 16 vCPUs (AMD EPYC, Intel Xeon).", "PBEsol permittivity and Born charges by perturbation theory in VASP, 3 runs (24 atoms): 590 to 895 s each on 16 vCPUs (AMD EPYC).", "r²SCAN+rVV10 forces on displaced atoms in VASP, 3 runs (24 atoms): 640 to 898 s each on 16 vCPUs (AMD EPYC).", "r²SCAN+rVV10 relaxation under constant forces in VASP (24 atoms): 623 s on 16 vCPUs (AMD EPYC).", "r²SCAN+rVV10 levels on a fine mesh in VASP (24 atoms): 667 s on 16 vCPUs (AMD EPYC).", "PBEsol relaxation under constant forces in VASP (24 atoms): 91 s on 16 vCPUs (Intel Xeon).", "PBEsol levels on a fine mesh in VASP, 3 runs (24 atoms): 258 to 290 s each on 16 vCPUs (AMD EPYC).", "LDA relaxation in VASP, 2 runs (24 atoms): 190 to 222 s each on 16 vCPUs (AMD EPYC, Intel Xeon).", "LDA forces on displaced atoms in VASP, 2 runs (24 atoms): 302 to 550 s each on 16 vCPUs (AMD EPYC).", "LDA permittivity and Born charges by perturbation theory in VASP (24 atoms): 550 s on 16 vCPUs (AMD EPYC).", "LDA relaxation under constant forces in VASP (24 atoms): 89 s on 16 vCPUs (Intel Xeon).", "LDA levels on a fine mesh in VASP (24 atoms): 274 s on 16 vCPUs (AMD EPYC).", "HSE06 single point in VASP, 2 runs (24 atoms): 485 to 601 s each on 32 vCPUs (AMD EPYC).", "dielectric-dependent hybrid single point in VASP (24 atoms): 831 s on 32 vCPUs (AMD EPYC)."]}